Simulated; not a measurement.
{"formula": "Ba5Cu2", "space_group": "C2/c", "property": "relaxed structure and formation energy", "method": {"name": "r²SCAN", "program": "dft", "known_error": "On alloys and other crystals with few anions or none in our tests, it missed measured formation enthalpies by 0.05 eV per atom and volumes by 1.5% on average. Its competing phases and elements may have used any of our builds. Put on one zero, their energies agreed within 0.13 meV per atom in nine of ten, but about one magnetic run in fifty ended in another state."}, "notes": ["The hull is built from a list of measured and predicted phases of these elements, in the same method. Most of those were relaxed by a learned potential and then loosely by DFT, which in a few left the potential's cell as it was.", "In our tests the cohesive energies of 22 transition metals missed by 0.4 eV per atom on average, and a compound carries its elements' errors in proportion.", "The states at the Fermi level are averaged over about 0.1 eV.", "A label such as Ba1 counts that element's sites, in the structure's order.", "The formation energy is relative to bcc Ba and fcc Cu.", "Our list of phases has no other structure of this formula, so none was compared.", "r²SCAN can give a metal moments that are too large, or that the real one lacks, and can choose the wrong order."], "values": {"formation_energy_eV_per_atom": 0.041, "energy_above_hull_meV_per_atom": 63, "cohesive_energy_eV_per_atom": 2.53, "band_gap_eV": 0.0, "states_at_fermi_level_per_eV_per_atom": 0.97, "unenhanced_sommerfeld_coefficient_mJ_per_K2_per_mol_of_atoms": 2.29, "density_g_per_cm3": 4.29, "volume_Å3_per_atom": 44.99, "magnetic_order": "ferromagnetic", "kind_of_order_is_decided_in_this_method": true, "net_moment_μB_per_formula_unit": 0.77, "dimensions_of_bonding": 3, "is_polar": false, "nearest_neighbours_Å": {"Ba–Cu": 3.29}, "neighbours": {"Ba1": "4 Cu (2 at 3.38 and 2 at 3.40 Å) and 8 Ba at 4.14 to 4.41 Å", "Ba2": "2 Cu at 3.29 and 3.33 Å (142° apart) and 8 Ba at 4.25 to 4.44 Å [1 more Cu at 4.34 Å]", "Ba3": "3 Cu (1 at 3.30, 1 at 3.35 and 1 at 4.05 Å, the nearest two 102° apart) and 8 Ba at 4.14 to 4.43 Å", "Cu": "7 Ba (6 at 3.29 to 3.40 and 1 at 4.05 Å)"}, "energy_above_that_mixture_meV_per_atom": 63}, "structure": {"cell": {"a": 19.85, "b": 7.685, "c": 8.34, "beta": 98.05}, "sites": [["Ba", "4e", 0, 0.0661, 0.25], ["Ba", "8f", 0.0959, 0.4062, 0.9205], ["Ba", "8f", 0.2105, 0.0594, 0.3308], ["Cu", "8f", 0.1073, 0.1969, 0.5817]], "relaxed_in": "r²SCAN", "before_relaxation": {"source": "a guess, made by putting other elements into a known structure and scaling its cell", "space_group": "C2/c", "cell": {"a": 19.238, "b": 7.602, "c": 8.608, "beta": 97.68}, "sites": [["Ba", "4e", 0, 0.0831, 0.25], ["Ba", "8f", 0.0946, 0.3977, 0.9194], ["Ba", "8f", 0.216, 0.0783, 0.3151], ["Cu", "8f", 0.1094, 0.1961, 0.5797]]}}, "notes_on_the_results": {"notes": ["DFT reaches this structure both by itself and after a learned potential has taken the relaxation's first steps. No distortion of lower symmetry was looked for, except any that an order of spins or orbitals brings, so the crystal may be unstable against one."]}, "run_times": {"relaxation_and_ground_state": ["The learned potential PET-MAD, first guess at the structure, which DFT may not use (14 atoms): 13 s on 4 vCPUs (AMD EPYC).", "r²SCAN single point, 4 runs (14 atoms): from 25 s (50 k-points, light settings) to 93 s (18 k-points, spin-polarised) on 4 vCPUs (Intel Xeon), summing to 3.6 min.", "r²SCAN single point, 14 runs (14 atoms, 50 k-points, spin-polarised, light settings): 24 s to 4.6 min each on 16 vCPUs (Intel Xeon), summing to 23 min.", "r²SCAN relaxation, 16 runs (14 atoms): from 23 s (162 k-points, 2 steps) to 28 min (75 k-points, spin-polarised, 21 steps) on 16 vCPUs, summing to 88 min.", "r²SCAN single point with band energies (14 atoms, 162 k-points, bands at 112 k-points, spin-polarised): 2.1 min on 16 vCPUs (Intel Xeon).", "Together these used 30 vCPU-hours."]}}